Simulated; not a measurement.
{"formula": "Nb2VW", "space_group": "Fm-3m", "property": "relaxed structure and formation energy", "method": {"name": "r²SCAN", "program": "dft", "known_error": "On magnetic metals in our tests, it missed measured formation enthalpies by 0.08 eV per atom and volumes by 2% on average. Its competing phases and elements may have used any of our builds. Put on one zero, their energies agreed within 0.13 meV per atom in nine of ten, but about one magnetic run in fifty ended in another state."}, "notes": ["A learned potential took the relaxation's first steps, and DFT finished it. No distortion of lower symmetry was looked for, except any that an order of spins or orbitals brings, so the crystal may be unstable against one.", "The values with spin–orbit coupling rest on a further run, with no atom moved and the spins started along c. All the others leave it out.", "The hull is built from a list of measured and predicted phases of these elements, in the same method. Most of those were relaxed by a learned potential and then loosely by DFT, which in a few left the potential's cell as it was.", "In our tests the cohesive energies of 22 transition metals missed by 0.4 eV per atom on average, and a compound carries its elements' errors in proportion.", "The states at the Fermi level are averaged over about 0.1 eV.", "The formation energy is relative to bcc Nb, bcc V and bcc W.", "Our list of phases has no other structure of this formula, so none was compared.", "r²SCAN can give a metal moments that are too large, or that the real one lacks, and can choose the wrong order."], "caution": "Some of these results are doubtful; see the notes after them.", "values": {"formation_energy_eV_per_atom": -0.009, "energy_above_hull_meV_per_atom": 55, "cohesive_energy_eV_per_atom": 6.38, "band_gap_eV": 0.0, "states_at_fermi_level_per_eV_per_atom": 0.94, "unenhanced_sommerfeld_coefficient_mJ_per_K2_per_mol_of_atoms": 2.21, "density_g_per_cm3": 10.53, "volume_Å3_per_atom": 16.58, "magnetic_order": "antiferromagnetic", "kind_of_order_is_decided_in_this_method": true, "net_moment_μB_per_formula_unit": 0.0, "formation_energy_with_spin_orbit_eV_per_atom": 0.001, "band_gap_with_spin_orbit_eV": 0.0, "states_at_fermi_level_with_spin_orbit_per_eV_per_atom": 0.94, "dimensions_of_bonding": 3, "is_polar": false, "nearest_neighbours_Å": {"Nb–V": 2.78, "Nb–W": 2.78}, "neighbours": {"Nb": "4 V at 2.78 Å, 4 W at 2.78 Å and 6 Nb at 3.21 Å", "V": "8 Nb at 2.78 Å and 6 W at 3.21 Å", "W": "8 Nb at 2.78 Å and 6 V at 3.21 Å"}, "lowest_mixture_of_other_formulas": [{"formula": "Nb2V3W", "space_group": "R-3m", "share_of_atoms": 0.5, "formation_energy_eV_per_atom": -0.089, "structure_is_from": "Alexandria"}, {"formula": "NbW", "space_group": "Fd-3m", "share_of_atoms": 0.333, "formation_energy_eV_per_atom": -0.058, "structure_is_from": "OQMD"}, {"formula": "Nb", "share_of_atoms": 0.167}], "energy_above_that_mixture_meV_per_atom": 55}, "structure": {"cell": {"a": 6.426}, "sites": [["Nb", "8c", 0.25, 0.25, 0.25], ["V", "4a", 0, 0, 0], ["W", "4b", 0.5, 0.5, 0.5]], "relaxed_in": "r²SCAN", "before_relaxation": {"source": "a calculated one from the Alexandria database", "space_group": "Fm-3m", "cell": {"a": 6.43}, "sites": [["Nb", "8c", 0.25, 0.25, 0.25], ["V", "4a", 0, 0, 0], ["W", "4b", 0.5, 0.5, 0.5]]}}, "notes_on_the_results": {"notes": ["In its magnetic order, a distortion strains the crystal by up to 0.3%, which is averaged out in the structure that is given."]}, "run_times": {"relaxation_and_ground_state": ["The learned potential PET-OMat, first guess at the structure, which DFT may not use (4 atoms): 8 s on 4 vCPUs (AMD EPYC).", "r²SCAN single point, 7 runs: from 5 s (4 atoms, 8×8×8 k-mesh, light settings) to 25 s (16 atoms, 128 k-points, spin-polarised, light settings) on 4 vCPUs (AMD EPYC), summing to 80 s.", "r²SCAN single point (8 atoms, 864 k-points, spin-polarised): 13 s on 16 vCPUs (AMD EPYC).", "r²SCAN relaxation (4 atoms, 8×8×8 k-mesh, spin-polarised, 4 steps): 11 s on 4 vCPUs (AMD EPYC).", "r²SCAN relaxation, 2 runs (spin-polarised): 9 s (4 atoms, 15×15×15 k-mesh, 4 steps) and 11 s (8 atoms, 256 k-points, 5 steps) on 16 vCPUs (AMD EPYC).", "r²SCAN single point with band energies (8 atoms, 864 k-points, bands at 180 k-points, spin-polarised): 16 s on 16 vCPUs (AMD EPYC).", "r²SCAN single point with density of states (8 atoms, 196 k-points, 1,568-point k-mesh for the density of states, spin-polarised): 11 s on 16 vCPUs (AMD EPYC).", "r²SCAN+SOC single point with density of states (8 atoms, 196 k-points, 1,568-point k-mesh for the density of states): 73 s on 16 vCPUs (AMD EPYC).", "Together these used 42 vCPU-minutes."]}}